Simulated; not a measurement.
{"formula": "Rb2NaNbTe4", "space_group": "I-42m", "property": "relaxed structure and formation energy", "method": {"name": "r²SCAN+rVV10", "program": "dft"}, "notes": ["A learned potential took the relaxation's first steps, and DFT finished it. No distortion of lower symmetry was looked for, except any that an order of spins or orbitals brings, so the crystal may be unstable against one.", "The values with spin–orbit coupling rest on a further run, with no atom moved. All the others leave it out.", "The hull is built from a list of measured and predicted phases of these elements, in the same method. Most of those were relaxed by a learned potential and then loosely by DFT, which in a few left the potential's cell as it was.", "In our tests the cohesive energies of 22 transition metals missed by 0.4 eV per atom on average, and a compound carries its elements' errors in proportion.", "The formation energy is relative to bcc Rb, bcc Na, bcc Nb and trigonal Te.", "Our list of phases has no other structure of this formula, so none was compared.", "Without spin–orbit coupling, a narrow gap in r²SCAN+rVV10 of a compound of Sb, Te, Hg or Tl can be too wide as well as too narrow.", "With spin–orbit coupling a gap in r²SCAN+rVV10 is usually too narrow, so it needn't be nearer the real one than the gap without."], "values": {"formation_energy_eV_per_atom": -0.904, "energy_above_hull_meV_per_atom": 35, "cohesive_energy_eV_per_atom": 3.35, "band_gap_eV": 1.16, "gap_is_direct": true, "least_direct_gap_eV": 1.16, "density_g_per_cm3": 4.41, "volume_Å3_per_atom": 37.54, "magnetic_order": "none", "formation_energy_with_spin_orbit_eV_per_atom": -0.9, "band_gap_with_spin_orbit_eV": 1.02, "least_direct_gap_with_spin_orbit_eV": 1.02, "dimensions_of_bonding": 3, "is_polar": false, "nearest_neighbours_Å": {"Nb–Te": 2.63, "Na–Te": 3.13, "Rb–Te": 3.62}, "neighbours": {"Rb": "8 Te (4 at 3.62 and 4 at 4.00 Å) and 2 Rb at 3.86 Å", "Na": "4 Te at 3.13 Å [NaTe₄, with angles of 85 and 123°]", "Nb": "4 Te at 2.63 Å [NbTe₄ tetrahedron]", "Te": "1 Nb at 2.63 Å, 1 Na at 3.13 Å and 4 Rb (2 at 3.62 and 2 at 4.00 Å)"}, "shortest_distances_of_other_pairs_Å": {"Na–Nb": 3.86}, "lowest_mixture_of_other_formulas": [{"formula": "Rb3NbTe4", "space_group": "Pnma", "share_of_atoms": 0.667, "formation_energy_eV_per_atom": -0.991, "structure_is_by_analogy": true}, {"formula": "Na2Te", "space_group": "Fm-3m", "share_of_atoms": 0.188, "formation_energy_eV_per_atom": -1.104, "structure_is_from": "the Materials Project"}, {"formula": "NbTe2", "space_group": "C2/m", "share_of_atoms": 0.094, "formation_energy_eV_per_atom": -0.547, "structure_is_from": "the Materials Project"}, {"formula": "NbTe4", "space_group": "P4/ncc", "share_of_atoms": 0.052, "formation_energy_eV_per_atom": -0.385, "structure_is_from": "the Materials Project"}], "energy_above_that_mixture_meV_per_atom": 35}, "structure": {"cell": {"a": 8.818, "c": 7.726}, "sites": [["Rb", "4c", 0, 0.5, 0], ["Na", "2a", 0, 0, 0], ["Nb", "2b", 0, 0, 0.5], ["Te", "8i", 0.1702, 0.1702, 0.2985]], "relaxed_in": "r²SCAN+rVV10", "before_relaxation": {"source": "a calculated one from the Alexandria database", "space_group": "I-42m", "cell": {"a": 9.003, "c": 7.903}, "sites": [["Rb", "4c", 0, 0.5, 0], ["Na", "2a", 0, 0, 0], ["Nb", "2b", 0, 0, 0.5], ["Te", "8i", 0.1679, 0.1679, 0.3022]]}}, "notes_on_the_results": {"notes": ["Through its 4 Te, Na shares edges with 2 Nb. Through its 4 Te, Nb shares edges with 2 Na. That count leaves out Rb.", "No moments survive from a start with parallel spins.", "The band gap is direct, at the zone-boundary point k = (1, 0, 0). Here k is in the reciprocal axes of the conventional cell."], "on_the_method": {"known_error": "On compounds with a large volume per atom in our tests, it missed measured formation enthalpies by 0.06 eV per atom and volumes by 1.7% on average. Its competing phases and elements may have used any of our builds. Put on one zero, their energies agreed within 0.13 meV per atom in nine of ten, but about one magnetic run in fifty ended in another state."}}, "run_times": {"relaxation_and_ground_state": ["The learned potential PET-MAD, first guess at the structure, which DFT may not use (8 atoms): 9 s on 4 vCPUs (AMD EPYC).", "r²SCAN+rVV10 single point, 2 runs (8 atoms, 3×3×3 k-mesh): 8 s and 18 s (spin-polarised) on 4 vCPUs (Intel Xeon).", "r²SCAN+rVV10 relaxation (8 atoms, 3×3×3 k-mesh, 6 steps): 21 s on 4 vCPUs (Intel Xeon).", "r²SCAN+rVV10 relaxation (8 atoms, 5×5×5 k-mesh, 4 steps): 12 s on 16 vCPUs (Intel Xeon).", "r²SCAN+rVV10 single point with band energies, 2 runs (8 atoms, 3×3×3 k-mesh): 12 s (bands at 3 k-points) and 28 s (bands at 38 k-points) on 4 vCPUs (Intel Xeon).", "r²SCAN+rVV10+SOC single point with band energies, 2 runs (8 atoms, 3×3×3 k-mesh): 5 s (bands at 6 k-points) and 11 s (with a search for the band edges over many further k-points) on 16 vCPUs.", "Together these used 14 vCPU-minutes."]}}